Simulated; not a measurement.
{"formula": "MnSn2Te4", "space_group": "C2/m", "property": "magnetic moments under pressure", "method": {"name": "r²SCAN+rVV10, from cells of slightly less and more volume with the shape and atoms relaxed, at 0 K", "program": "dft", "known_error": "In our tests of r²SCAN on three strongly magnetic metals, the net moment's fall with pressure was within 12% of the measured one in two of them, but three times too small in YFe₂, and in 29 crystals whose d ln m/d ln V was 1 or more, another meta-GGA found no magnetic order in half, and typically differed by a factor of two in the rest."}, "notes": ["The values leave out spin–orbit coupling.", "The remaining notes are on the crystal's structure and ground state.", "r²SCAN+rVV10 can give a metal moments that are too large, or that the real one lacks, and can choose the wrong order."], "structure": {"cell": {"a": 15.377, "b": 4.131, "c": 7.333, "beta": 115.52}, "sites": [["Mn", "2a", 0, 0, 0], ["Sn", "4i", 0.2633, 0, 0.2836], ["Te", "4i", 0.1108, 0, 0.4424], ["Te", "4i", 0.3863, 0, 0.0388]], "relaxed_in": "r²SCAN+rVV10", "starting_structure": "a calculated one from the Alexandria database"}, "values": {"log_moment_slope_with_log_volume": 0.38, "hydrostatic_bulk_modulus_GPa": 38.3}, "ground_state": {"method": "r²SCAN+rVV10", "program": "dft", "energy_above_hull_meV_per_atom": 48, "magnetic_order": "antiferromagnetic"}, "notes_on_the_results": {"notes": ["With 2% less and more volume (steps of 0.02 in ln V), and the shape and atoms relaxed, in the same magnetic order, the pressure changes by +0.81 and −0.72 GPa, which is a bulk modulus of 38.3 GPa. Each 1% of volume changes a by 0.32%, b by 0.20% and c by 0.41%, and the angles too.", "The integral of the spin density's size, which is 0.71 μB per atom, changes by −0.79% when squeezed and by +0.73% when stretched, so d ln m/d ln V is 0.38."]}, "run_times": {"this_property": ["r²SCAN+rVV10 relaxation in a fixed cell, 9 runs (14 atoms, 225 k-points, spin-polarised): from 49 s (3 steps) to 75 s (5 steps) on 16 vCPUs (AMD EPYC), summing to 9.5 min."]}}